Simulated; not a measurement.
{"series": "Crystals of M3(NMe2)3H6 (NMe2 is C[N-]C)", "what_changes": "the metal M, or the crystal's form", "about": "These values are gathered from the members' own records, and the series may have further members that aren't given here. A pair of members is compared in the methods that have both. The methods disagree on it if two put it in opposite orders, each by more than any stated margin, and it's otherwise too close to tell if one is within that margin. Signs are counted likewise. A percentage is null where the mean size is within the margin. Agreement between methods doesn't show that they're right.", "quantities": [{"quantity": "the static energy of sublimation, in kJ/mol", "methods_and_checks": ["Plane-wave PAW DFT in VASP 6.6.1, at 520 eV, without spin–orbit coupling. rev-vdW-DF2 relaxed the crystal, with its cell and in its starting symmetry unless a mode at Γ proved clearly unstable, and the free molecule. r²SCAN-D4, r²SCAN+rVV10 and, in all but the dearest crystals, PBE0-D4 are single points on those structures. The compound is taken to stay this crystal and to evaporate whole: melting, other crystal forms, the loss of a ligand and decomposition weren't calculated, so a value doesn't show that it can be sublimed. In a check against measurements, rev-vdW-DF2 met our marks for enthalpies and temperatures, but missed our mark for changes between like compounds. They're mostly halides, carbonyls, cyclopentadienyls and β-diketonates, with no amide or alkoxide. Some vibrations, single points and gases' shapes were redone after its first scores. On 69 measured crystals the enthalpy's mean error was 13% in rev-vdW-DF2, 13% in r²SCAN-D4, 19% in r²SCAN+rVV10 and 11% in PBE0-D4, with biases of +8%, +3%, +17% and +3%. Part of that is the measurements', as two of one compound differ by 13% on average, in the 39 that have several. In rev-vdW-DF2 the change between 92 like pairs was off by 14 kJ/mol (81% of its mean size), with the right sign in 40 of the 53 changes of 10 kJ/mol or more. On 29, the kelvins at which a measured pressure is reached were off by 8%, 12%, 8% and 12%, in that order of methods, and the pressures by a mean 1.0, 1.6, 1.0 and 1.7 powers of ten. For the 16 metal-organics, hypothetical packings included, log10 of the calculated pressure over the measured one averaged +1.2, +1.9, +0.1 and +2.4, and 9 M(acac)3's entropies of sublimation were 12 to 20% too high, which r²SCAN+rVV10's high enthalpies offset. Hypothetical packings were off by 24% in 25 enthalpies and 15% in 6 temperatures, in rev-vdW-DF2. The worst temperature, ZrBr4's, was off by -44%."], "members": [{"member": "Al3(NMe2)3H6 in P2_1/c, COD 7021088", "rev-vdW-DF2": 103.7, "r²SCAN-D4": 92.7, "r²SCAN+rVV10": 101.8, "PBE0-D4": 93.6}, {"member": "Ga3(NMe2)3H6 in P2_1/c, COD 7010707", "rev-vdW-DF2": 90.0, "r²SCAN-D4": 89.1, "r²SCAN+rVV10": 93.1, "PBE0-D4": 97.1}], "agreement": {"margin": 2.0, "all methods": {"on_each_member's_sign": {"agree": 2, "disagree": 0}, "on_each_pair's_order": {"agree": 0, "disagree": 1}}, "r²SCAN-D4 against rev-vdW-DF2": {"on_each_member's_sign": {"agree": 2, "disagree": 0}, "on_each_pair's_order": {"agree": 1, "disagree": 0}, "mean_difference": -5.95, "mean_absolute_difference_as_percent_of_the_mean_size": 6.1, "mean_absolute_difference_in_changes_between_members_as_percent_of_their_mean_size": 73.7}, "r²SCAN+rVV10 against rev-vdW-DF2": {"on_each_member's_sign": {"agree": 2, "disagree": 0}, "on_each_pair's_order": {"agree": 1, "disagree": 0}, "mean_difference": 0.6, "mean_absolute_difference_as_percent_of_the_mean_size": 2.6, "mean_absolute_difference_in_changes_between_members_as_percent_of_their_mean_size": 36.5}, "PBE0-D4 against rev-vdW-DF2": {"on_each_member's_sign": {"agree": 2, "disagree": 0}, "on_each_pair's_order": {"agree": 0, "disagree": 1}, "mean_difference": -1.5, "mean_absolute_difference_as_percent_of_the_mean_size": 8.9, "mean_absolute_difference_in_changes_between_members_as_percent_of_their_mean_size": 125.5}}}, {"quantity": "the temperature at which the crystal's vapour pressure is 133 Pa, in K", "methods_and_checks": ["Plane-wave PAW DFT in VASP 6.6.1, at 520 eV, without spin–orbit coupling. rev-vdW-DF2 relaxed the crystal, with its cell and in its starting symmetry unless a mode at Γ proved clearly unstable, and the free molecule. r²SCAN-D4, r²SCAN+rVV10 and, in all but the dearest crystals, PBE0-D4 are single points on those structures. The compound is taken to stay this crystal and to evaporate whole: melting, other crystal forms, the loss of a ligand and decomposition weren't calculated, so a value doesn't show that it can be sublimed. Every method shares rev-vdW-DF2's harmonic vibrations. The crystal has no thermal expansion or disorder, which overstates the entropy of sublimation and the pressure. The gas is ideal, with one conformer and any mirror image. Above its melting point the real pressure is the liquid's, which is lower. In a check against measurements, rev-vdW-DF2 met our marks for enthalpies and temperatures, but missed our mark for changes between like compounds. They're mostly halides, carbonyls, cyclopentadienyls and β-diketonates, with no amide or alkoxide. Some vibrations, single points and gases' shapes were redone after its first scores. On 69 measured crystals the enthalpy's mean error was 13% in rev-vdW-DF2, 13% in r²SCAN-D4, 19% in r²SCAN+rVV10 and 11% in PBE0-D4, with biases of +8%, +3%, +17% and +3%. Part of that is the measurements', as two of one compound differ by 13% on average, in the 39 that have several. In rev-vdW-DF2 the change between 92 like pairs was off by 14 kJ/mol (81% of its mean size), with the right sign in 40 of the 53 changes of 10 kJ/mol or more. On 29, the kelvins at which a measured pressure is reached were off by 8%, 12%, 8% and 12%, in that order of methods, and the pressures by a mean 1.0, 1.6, 1.0 and 1.7 powers of ten. For the 16 metal-organics, hypothetical packings included, log10 of the calculated pressure over the measured one averaged +1.2, +1.9, +0.1 and +2.4, and 9 M(acac)3's entropies of sublimation were 12 to 20% too high, which r²SCAN+rVV10's high enthalpies offset. Hypothetical packings were off by 24% in 25 enthalpies and 15% in 6 temperatures, in rev-vdW-DF2. The worst temperature, ZrBr4's, was off by -44%."], "members": [{"member": "Al3(NMe2)3H6 in P2_1/c, COD 7021088", "rev-vdW-DF2": 411.0, "r²SCAN-D4": 365.0, "r²SCAN+rVV10": 403.0, "PBE0-D4": 369.0}, {"member": "Ga3(NMe2)3H6 in P2_1/c, COD 7010707", "rev-vdW-DF2": 360.0, "r²SCAN-D4": 356.0, "r²SCAN+rVV10": 373.0, "PBE0-D4": 390.0}], "agreement": {"margin": 5.0, "all methods": {"on_each_member's_sign": {"agree": 2, "disagree": 0}, "on_each_pair's_order": {"agree": 0, "disagree": 1}}, "r²SCAN-D4 against rev-vdW-DF2": {"on_each_member's_sign": {"agree": 2, "disagree": 0}, "on_each_pair's_order": {"agree": 1, "disagree": 0}, "mean_difference": -25.0, "mean_absolute_difference_as_percent_of_the_mean_size": 6.5, "mean_absolute_difference_in_changes_between_members_as_percent_of_their_mean_size": 82.4}, "r²SCAN+rVV10 against rev-vdW-DF2": {"on_each_member's_sign": {"agree": 2, "disagree": 0}, "on_each_pair's_order": {"agree": 1, "disagree": 0}, "mean_difference": 2.5, "mean_absolute_difference_as_percent_of_the_mean_size": 2.7, "mean_absolute_difference_in_changes_between_members_as_percent_of_their_mean_size": 41.2}, "PBE0-D4 against rev-vdW-DF2": {"on_each_member's_sign": {"agree": 2, "disagree": 0}, "on_each_pair's_order": {"agree": 0, "disagree": 1}, "mean_difference": -6.0, "mean_absolute_difference_as_percent_of_the_mean_size": 9.3, "mean_absolute_difference_in_changes_between_members_as_percent_of_their_mean_size": 141.2}}}]}